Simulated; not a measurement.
{"formula": "K2AcNpSe4", "space_group": "P2/m", "property": "effective masses", "method": {"name": "r²SCAN+rVV10 without spin–orbit coupling or phonons, as the bare bands' conductivity masses, averaged over each edge's carriers at 300 K", "program": "The DFT code and BoltzTraP2 26.3.1", "known_error": "We have no test on magnets or on f bands, whose masses depend strongly on the functional."}, "notes": ["A carrier's mass is the harmonic mean over directions.", "The distance to the next band is the least at one k-point, among the states within 0.1 eV of the edge.", "The moments are held in their order, which a real crystal may have lost at 300 K. Another order, even of nearly the same energy, can halve or double a heavy mass.", "Values are capped at 50 mₑ. A heavier mass is only rough, and the interpolation's noise can make it far too light.", "In reality an actinide's 5f bands are much changed by spin–orbit coupling and by correlation, which are left out, so the figures for any edge that is made of them are only a rough guide.", "The remaining notes are on the crystal's structure and ground state.", "A partly filled 5f shell has several states in r²SCAN, and a calculation can end in one that is up to 0.1 eV per atom above the lowest, with another gap and another ranking of the magnetic orders.", "The ground state's moments on neptunium are the spins alone, without the orbital moments that spin–orbit coupling brings. The real moments on neptunium, and their order, may be quite different, or they may vanish.", "r²SCAN puts the filled 5f levels of neptunium too high and the empty ones too low, so the real gap may be much wider than r²SCAN's.", "With spin–orbit coupling a gap in r²SCAN+rVV10 is usually too narrow, so it needn't be nearer the real one than the gap without.", "r²SCAN+rVV10 can choose the wrong magnetic order, or give one to a crystal that really has none."], "caution": "Some of these results are doubtful; see the notes after them.", "values": {"electron_mass_mₑ": 0.61, "electron_masses_by_direction_mₑ": {"along b": 0.45, "at 13° from a": 0.66, "at 13° from the normal to the ab plane": 0.84}, "electron_density_of_states_mass_mₑ": 0.94, "effective_density_of_conduction_states_at_300_K_per_cm3": 2.3e+19, "distance_to_the_next_conduction_band_of_its_spin_eV": 0.08, "hole_mass_mₑ": 0.95, "hole_masses_by_direction_mₑ": {"along b": 0.32, "along c": "over 50", "normal to the bc plane": "over 50"}, "hole_density_of_states_mass_mₑ": 3.4, "effective_density_of_valence_states_at_300_K_per_cm3": 1.5e+20, "distance_to_the_next_valence_band_of_its_spin_eV": 0.24}, "structure": {"cell": {"a": 7.687, "b": 4.434, "c": 7.969, "beta": 108.7}, "sites": [["K", "1a", 0, 0, 0], ["K", "1e", 0.5, 0.5, 0], ["Ac", "1f", 0, 0.5, 0.5], ["Np", "1g", 0.5, 0, 0.5], ["Se", "2m", 0.2515, 0, 0.7202], ["Se", "2n", 0.273, 0.5, 0.2866]], "relaxed_in": "r²SCAN+rVV10", "starting_structure": "a calculated one from the Alexandria database"}, "ground_state": {"method": "r²SCAN+rVV10", "program": "dft", "energy_above_hull_meV_per_atom": 9, "magnetic_order": "antiferromagnetic", "kind_of_order_is_decided_in_this_method": false}, "notes_on_the_results": {"notes": ["Holes: 0.32 mₑ along b, 120 along c and 1600 normal to the bc plane, with a harmonic mean of 0.95. Their density-of-states mass, with all bands and valleys, is 3.36 mₑ. At the edge's own wavevector, the next band of its spin lies 0.33 eV lower. Among the states within 0.1 eV of the edge, that vertical distance falls to about 0.24 eV.", "The gap of these bands, 1.13 eV, is well under HSE06's, 2.07, so their edges may be other states than the real ones, or have other shapes.", "The magnetic cell is twice as large as the crystal's primitive cell. That folds the bands, so the next band can be the same one, brought from another wavevector.", "The remaining notes are on the crystal's structure and ground state.", "The magnetic order is undecided, since the lowest states are too close to rank with confidence.", "The gap depends on the order: in r²SCAN+rVV10 and on the same k-points, another state, with a net moment of 4.0 μB per formula unit, has a gap that is 0.16 eV narrower."]}, "run_times": {"this_property": ["r²SCAN+rVV10 single point with band energies, 5 runs (16 atoms, 80 k-points, spin-polarised): from 1.8 min (bands at 39 k-points) to 11 min (bands at 320 k-points) on 16 vCPUs (Intel Xeon), summing to 26 min.", "BoltzTraP2, band interpolation and Boltzmann transport (16 atoms, 12 bands, 441 irreducible k-points): 6 s on 4 vCPUs (AMD EPYC).", "Together these used 7.1 vCPU-hours."]}}